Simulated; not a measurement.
{"formula": "Sc2MgZr4", "space_group": "Cmmm", "property": "electric field gradients and quadrupole couplings", "method": {"name": "r²SCAN", "program": "dft", "known_error": "In our tests on 74 crystals, none a known magnet or with a U, 83 quadrupole couplings lay typically 10% from the measured ones, but small ones can be far off, and in four salts with nearly degenerate d orbitals Fe's Mössbauer splittings were mostly 1.6 to 3 times too large."}, "notes": ["The gradients are for atoms at rest. Vzz is the tensor's principal value of largest size. A coupling is the size of eQVzz/h, for the isotope's tabulated quadrupole moment Q (Stone, IAEA, INDC(NDS)-0833, 2021). A site's number counts its element's sites in the structure's order.", "The gradients are those of the magnetic state, whose order, uneven filling of the orbitals or slight distortion can give a site a gradient or an asymmetry that the structure's symmetry forbids. Where it makes a site's atoms differ, the largest is given. An NQR line leaves out the hyperfine field of that order, which would split it."], "caution": "Some of these results are doubtful; see the notes after them.", "values": {"sites": {"Sc": {"Vzz_1e21_V_per_m2": -1.2, "asymmetry": 0.88, "Vzz_axis": "along b", "isotope": "45Sc", "quadrupole_coupling_size_MHz": 6.37, "highest_NQR_line_MHz": 1.25}, "Mg": {"Vzz_1e21_V_per_m2": -1.1, "asymmetry": 0.0, "isotope": "25Mg", "quadrupole_coupling_size_MHz": 5.29, "highest_NQR_line_MHz": 1.59}, "Zr1": {"Vzz_1e21_V_per_m2": 0.77, "asymmetry": 0.5, "isotope": "91Zr", "quadrupole_coupling_size_MHz": 3.28, "highest_NQR_line_MHz": 0.941}, "Zr2": {"Vzz_1e21_V_per_m2": -2.14, "asymmetry": 0.14, "isotope": "91Zr", "quadrupole_coupling_size_MHz": 9.1, "highest_NQR_line_MHz": 2.72}}}, "structure": {"cell": {"a": 3.141, "b": 34.283, "c": 3.106}, "sites": [["Sc", "4i", 0, 0.2065, 0], ["Mg", "2c", 0.5, 0, 0.5], ["Zr", "4i", 0, 0.071, 0], ["Zr", "4j", 0, 0.3622, 0.5]], "relaxed_in": "r²SCAN", "starting_structure": "a calculated one from the Alexandria database"}, "ground_state": {"method": "r²SCAN", "program": "dft", "energy_above_hull_meV_per_atom": 117, "magnetic_order": "ferromagnetic", "kind_of_order_is_decided_in_this_method": false}, "notes_on_the_results": {"notes": ["At Mg, Zr1 and Zr2, a coarser mesh of k-points may change the gradient by up to a quarter, or by 0.04 × 10²¹ V/m² where it is small.", "Where the asymmetry is near 1, Vzz's sign and axis say little.", "The remaining notes are on the crystal's structure and ground state.", "The magnetic order is undecided, since the lowest states are too close to rank with confidence. DFT often gives a metal weak moments that the real one lacks, so this one's may not be real."]}, "run_times": {"this_property": ["r²SCAN single point with electric field gradients, 2 runs (7 atoms, spin-polarised): 36 s (1,120 k-points) and 79 s (2,464 k-points) on 16 vCPUs (AMD EPYC)."]}}